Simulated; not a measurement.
{"formula": "LiAc2TaS6", "space_group": "R-3", "property": "orbital make-up of the electronic states", "method": {"name": "r²SCAN, with Löwdin's projections of the states", "program": "our DFT code", "known_error": "In our tests on 61 crystals, our DFT code and VASP agreed within 0.05 eV on a centre and 1 point on a share nine times in ten, but another choice of orbitals often changes a share by 10 to 60% of itself, and typically moves a centre by 0.1 eV, or by 0.3 for an early metal's d and 0.7 for a metal's p."}, "notes": ["Our DFT code projects the states on free atoms' orbitals, made orthogonal by Löwdin's method, and our own script averages over energy, so counts and shares are approximate.", "A shell's centre is the mean energy of the middle 80% of its filled states, over all its element's atoms, and its marks are the means around their 10% and 90% points. Its count includes its share of the bonds, so a formally empty shell has one too.", "The shares of the highest filled and the lowest empty state are means over any states that are degenerate with them. Those within 0.3 eV can differ, since a flatter band nearby can outweigh that state.", "The rest of the states lies in shells that aren't named, such as most elements' outer s, or in no orbital, as between the atoms. Most metals' empty p shells aren't projected on, so their neighbours' counts and shares take in part of that weight.", "The d shell of Ac is wide enough to take in part of the neighbours' states, so its weight in the filled states can be too high.", "The f shell of Ac is empty in the free atom, so its count is mixed in from other states, and its weight in the filled states depends much on the projection.", "r²SCAN puts the empty f levels of Ac too low, so their share of the lowest empty states can be too high.", "These states are calculated without spin–orbit coupling, which would split Ta 5d.", "The remaining notes are on the crystal's structure and ground state.", "The gap in r²SCAN is typically 20 to 30% too narrow, by our tests."], "values": {"filled_shells": {"Ac 6d": {"electrons_per_atom": 1.7, "centre_eV": null, "lower_mark_eV": null, "upper_mark_eV": -1.3}, "Ac 5f": {"electrons_per_atom": 0.4, "centre_eV": -2.59, "lower_mark_eV": -7.7, "upper_mark_eV": -1.0}, "Ta 5d": {"electrons_per_atom": 3.4, "centre_eV": null, "lower_mark_eV": null, "upper_mark_eV": -2.3}, "S 3p": {"electrons_per_atom": 4.7, "centre_eV": -2.54, "lower_mark_eV": -4.4, "upper_mark_eV": -0.9}}, "shares_within_0.3_eV_of_the_valence_band_top_percent": {"S 3p": 94, "Ta 5d": 2, "Ac 6d": 1, "Ac 5f": 1, "the rest": 2}, "shares_within_0.3_eV_of_the_conduction_band_bottom_percent": {"Ta 5d": 65, "S 3p": 16, "Ac 6d": 9, "Ac 5f": 3, "the rest": 7}, "shares_of_the_highest_filled_state_percent": {"S 3p": 98, "the rest": 2}, "shares_of_the_lowest_empty_state_percent": {"Ta 5d": 73, "S 3p": 9, "Ac 6d": 9, "Ac 5f": 3, "the rest": 7}}, "structure": {"cell": {"a": 6.993, "c": 15.936}, "sites": [["Li", "3a", 0, 0, 0], ["Ac", "6c", 0, 0, 0.2468], ["Ta", "3b", 0, 0, 0.5], ["S", "18f", 0.0123, 0.4285, 0.2521]], "relaxed_in": "r²SCAN", "starting_structure": "a calculated one from the Alexandria database"}, "ground_state": {"method": "r²SCAN", "program": "our DFT code", "energy_above_hull_meV_per_atom": 10, "magnetic_order": "none"}, "notes_on_the_results": {"notes": ["Part of Ac 6d lies far down, among the s bands, which pull its lower mark down to −12.3 eV, and can pull its centre too, which comes out at −4.47 eV, so neither is given as a value.", "Part of Ta 5d lies far down, among the s bands, which pull its lower mark down to −10.6 eV, and can pull its centre too, which comes out at −4.25 eV, so neither is given as a value.", "Energies are from the valence-band top, and states are counted down to −12 eV, or −17 for Ac 6d, Ta 5d and S 3p. A shell may have gaps between its marks, so its centre is a mean and needn't be a level. Weight in a distant band can pull a mark far out, and the centre too."]}, "run_times": {"this_property": ["Our DFT code, r²SCAN single point with density of states (10 atoms, 5×5×5 k-mesh, 10×10×10 k-mesh for the density of states): 54 s on 16 vCPUs (Intel Xeon)."]}}